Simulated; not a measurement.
{"formula": "CuAlSe2", "space_group": "I-42d", "property": "an insulator's quasiparticle gap, as photoemission measures it", "method": {"name": "G₀W₀, starting from the crystal as relaxed in r²SCAN", "program": "dft", "settings": {"start": "PBE"}, "as_run": ["G₀W₀ from PBE, by the DFT code, on the structure that r²SCAN relaxed in the DFT code, with the screening's full dependence on frequency and without spin–orbit coupling or phonons."], "by_quantity": ["band gap, least direct gap: G₀W₀ from PBE"], "in_general": "One step of many-body perturbation theory corrects a starting functional's band edges for screened exchange and correlation. Excitons, phonons and spin–orbit coupling, which usually lower absorption edges, are left out. Started from r²SCAN it averaged 0.1 eV above 24 simple solids' measured gaps, and started from HSE06 0.3, scattering by 0.2. Those tests extrapolated the basis, where this calculation takes the DFT code's correction for it, and their errors needn't hold where compact d or f levels form a band edge. The DFT code calculates the quasiparticle levels. Our own scripts extrapolate them in k-points, apply the DFT code's correction for the incomplete basis, interpolate the corrections onto the crystal's denser bands, and for heavy atoms may estimate spin–orbit coupling from its effect in r²SCAN.", "caveats": ["One step of GW depends on its start. From PBE it usually leaves gaps too narrow, most with shallow filled d levels, or where it more than doubles PBE's gap."]}, "notes": ["G₀W₀ from PBE, by the DFT code, on the structure that r²SCAN relaxed in the DFT code, with the screening's full dependence on frequency and without spin–orbit coupling or phonons."], "caution": "Some of these results are doubtful; see the notes after them.", "values": {"band_gap_by_G₀W₀_from_PBE_in_eV": 2.33, "least_direct_gap_by_G₀W₀_from_PBE_in_eV": 2.33, "excess_of_the_least_direct_gap_over_the_band_gap_by_G₀W₀_from_PBE_in_eV": 0}, "structure": {"cell": {"a": 5.595, "c": 11.049}, "sites": [["Cu", "4a", 0, 0, 0], ["Al", "4b", 0, 0, 0.5], ["Se", "8d", 0.2526, 0.25, 0.125]], "relaxed_in": "r²SCAN", "starting_structure": "a measured one from the Crystallography Open Database"}, "notes_on_the_results": {"notes": ["Band gap by G₀W₀: 2.33 eV, direct, at Γ.", "In PBE, G₀W₀'s two edge states lie 1.01 eV apart. With bare exact exchange in place of PBE's exchange and correlation they would lie 10.5 eV apart, so screening takes back 8.1 eV. The quasiparticles' weights Z are 0.71 at the top and 0.79 at the bottom.", "Convergence: 75 k-points, with the screening and the empty bands cut off at 100 eV, give an unconverged 1.88 eV between the final edge states. Extrapolating the mesh, from 32 and 75 points, changes that by +0.04 eV. The DFT code's own correction for the incomplete basis, taken from two further runs on that finer mesh, one without it and one with it and with the program's own choice of bands and screening cutoff, changes those states' separation by +0.41 eV. The numerical error is about ±0.25 eV, mostly from the basis. That error's share from the basis isn't measured for this crystal, but is taken as 40% of the correction, and at least 0.25 eV.", "The compact d levels of Cu converge very slowly with the basis in GW, so where they form a band edge, the gap rests on the DFT code's correction for that basis, and may be off by a few tenths of an eV. Spin–orbit coupling changes r²SCAN's gap by under 0.02 eV."], "on_the_method": {"caveats": ["The compact d levels of Cu converge very slowly with the basis in GW, so where they form a band edge, the gap rests on the DFT code's correction for that basis, and may be off by a few tenths of an eV.", "The numerical error is about ±0.25 eV, mostly from the basis. That error's share from the basis isn't measured for this crystal, but is taken as 40% of the correction, and at least 0.25 eV."], "uncertainty_of_the_calculation": {"band gap": "0.25 eV"}}}, "run_times": {"this_calculation": ["G₀W₀@PBE quasiparticle energies with their ground state (8 atoms, 32 k-points, 447 bands, 100 eV screening cutoff): 4.3 min on 4 vCPUs (Intel Xeon).", "G₀W₀@PBE quasiparticle energies with their ground state (8 atoms, 75 k-points, 447 bands, 100 eV screening cutoff): 5.8 min on 16 vCPUs (Intel Xeon).", "G₀W₀@PBE quasiparticle energies without the basis correction, with their ground state (8 atoms, 75 k-points, 447 bands, 100 eV screening cutoff): 3.3 min on 4 vCPUs (Intel Xeon).", "G₀W₀@PBE quasiparticle energies with the basis correction, with their ground state (8 atoms, 75 k-points, 291 bands, 100 eV screening cutoff): 2.9 min on 4 vCPUs (Intel Xeon).", "r²SCAN single point with band energies, 2 runs (8 atoms, 75 k-points): 5 s (bands at 1 k-point) and 6 s (bands at 15 k-points) on 4 vCPUs (AMD EPYC).", "r²SCAN+SOC single point with band energies (8 atoms, 75 k-points, with a search for the band edges over many further k-points): 10 s on 16 vCPUs (AMD EPYC).", "Together these used 2.3 vCPU-hours."]}}